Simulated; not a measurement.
{"formula": "Mn2VSbO6", "space_group": "P2_1/c", "property": "lattice thermal conductivity", "of": {"temperature_K": 600}, "method": {"name": "the phonons' Boltzmann equation with three-phonon, four-phonon and isotope scattering but none by spins, and wave-like tunnelling between branches, on forces from r²SCAN+U", "program": "The DFT code, phono3py 4.13 and FourPhonon 1.3, with our own scripts for the force constants", "known_error": "In our test of r²SCAN near 300 K on 7 crystals with such strongly damped phonons, it was typically a factor of 1.4 from the measured value, and mostly too low. None of those was a metal or a magnet, or held hydrogen."}, "notes": ["The crystal is taken as perfectly ordered, and any mixing of its elements on one kind of site, as in a solid solution, would usually lower the conductivity, and greatly if their masses differ widely.", "The conductivity is a mean over directions, for the perfect lattice as it is at 0 K, whether or not that survives to this temperature.", "The force constants were fitted to the forces in 36 randomly displaced supercells, with Born charges found by perturbation theory with PBEsol+U, on the crystal as relaxed in that, with a U of 3.9 eV on Mn and 2.4 eV on V.", "The forces are those of the antiferromagnetic state that was calculated, at 0 K. Heat that the spins carry is left out, and so is their scattering of phonons. That scattering would lower the lattice's part, above all where the spins are disordered. In our test at 300 K, MnF₂, MnO and MnTe, and NiO and Fe₂O₃ with a U, came out at 0.7 to 1.4 times their measured conductivities, but Cr₂O₃ at 3.4 times.", "The strongest bonds set the cubic forces' share, which says little of a loosely held atom.", "The carriers' medians are weighted by the heat that each mode carries, and that of the free path needn't be the product of the other two. These medians follow whichever modes still carry the heat, so more scattering can raise them.", "Branches are counted from the lowest at each wavevector.", "The phonons' mesh has 315 wavevectors, and a listed mode's share of the heat is that of all its equivalent wavevectors together. The modes nearest Γ also stand for the longer waves that the mesh misses, so their shares, and those of the lowest frequencies, depend on the mesh. The four-phonon rates are sampled at random, so the lifetime and share of a mode that is scattered mostly that way can be far off.", "Tunnelling between branches is in the conductivity, and is left out of the shares of the heat and of the medians.", "The grains' walls are taken to scatter every phonon. The values by axis within one grain have the bulk crystal's tunnelling.", "An element's sites are numbered in the order in which the structure lists them.", "The heat capacity and the diffusivity too are the vibrations' alone.", "Wavevectors q are in the reciprocal axes of the conventional cell.", "The values leave out spin–orbit coupling.", "The remaining notes are on the crystal's structure and ground state.", "In our tests on oxides, the gap in r²SCAN with a U missed measured ones by 0.5 eV on average, and was about as often too wide as too narrow.", "r²SCAN+U can choose the wrong magnetic order, or give one to a crystal that really has none."], "caution": "Some of these results are doubtful; see the notes after them.", "values": {"conductivity_W_per_m_K": 2.7, "conductivity_by_axis_W_per_m_K": {"a": 2.7, "b": 2.7, "c": 2.6}, "principal_conductivities_W_per_m_K": [2.5, 2.7, 2.7], "isotopically_pure_conductivity_W_per_m_K": 2.7, "conductivity_in_100_nm_grains_W_per_m_K": 2.3, "conductivity_by_axis_within_one_100_nm_grain_W_per_m_K": {"a": 2.4, "b": 2.4, "c": 2.2}, "frequency_below_which_heat_is_carried_in_100_nm_grains_cm-1": {"50%": 76, "90%": 312}, "percent_of_heat_by_the_lowest_three_branches_in_100_nm_grains": 63, "lattice_thermal_diffusivity_mm2_per_s": 0.75, "isochoric_heat_capacity_MJ_per_m3_K": 3.56, "heat_carriers": {"median_free_path_nm": 14, "median_speed_km_per_s": 3.4, "median_lifetime_ps": 3.5, "percent_of_heat_capacity_that_carries_half_the_heat": 0.36}, "frequency_below_which_heat_is_carried_cm-1": {"50%": 67, "90%": 283}, "percent_of_heat_by_frequency_cm-1": {"0 to 50": 29, "50 to 100": 43, "100 to 150": 5, "150 to 200": 6, "200 to 250": 4, "250 to 300": 4, "300 to 350": 2, "350 to 400": 1, "over 400": 5}, "percent_of_heat_by_branch": {"1": 23, "2": 25, "3": 23, "4": 2, "5": 1, "6": 1, "7 to 60": 26}, "modes_that_carry_the_most_heat": [{"branch": 3, "at": "q = (0, 1/7, 0)", "equivalent_wavevectors": 2, "frequency_cm-1": 67, "speed_km_per_s": 7.2, "lifetime_ps": 6.7, "percent_of_heat": 4.8}, {"branch": 3, "at": "q = (1/9, 0, 0)", "equivalent_wavevectors": 2, "frequency_cm-1": 58, "speed_km_per_s": 6.6, "lifetime_ps": 9.4, "percent_of_heat": 4.7}, {"branch": 2, "at": "q = (0, 0, 1/5)", "equivalent_wavevectors": 2, "frequency_cm-1": 32, "speed_km_per_s": 3.6, "lifetime_ps": 31, "percent_of_heat": 4.7}, {"branch": 3, "at": "q = (1/9, 0, −1/5)", "equivalent_wavevectors": 2, "frequency_cm-1": 56, "speed_km_per_s": 6.6, "lifetime_ps": 7.2, "percent_of_heat": 3.5}, {"branch": 3, "at": "q = (0, 0, 1/5)", "equivalent_wavevectors": 2, "frequency_cm-1": 56, "speed_km_per_s": 6.3, "lifetime_ps": 7.3, "percent_of_heat": 3.4}, {"branch": 3, "at": "q = (1/9, 1/7, −1/5)", "equivalent_wavevectors": 4, "frequency_cm-1": 85, "speed_km_per_s": 6.1, "lifetime_ps": 2.9, "percent_of_heat": 2.3}, {"branch": 2, "at": "q = (1/9, 1/7, 0)", "equivalent_wavevectors": 4, "frequency_cm-1": 46, "speed_km_per_s": 3.5, "lifetime_ps": 8.6, "percent_of_heat": 2.2}, {"branch": 1, "at": "q = (0, 1/7, 0)", "equivalent_wavevectors": 2, "frequency_cm-1": 32, "speed_km_per_s": 3.4, "lifetime_ps": 13, "percent_of_heat": 2.1}], "heat_capacity_weighted_anharmonic_linewidth_percent_of_frequency": 5.7, "cubic_forces_at_classical_thermal_displacements_percent_of_harmonic": 22, "four_phonon_percent_of_heat_carrying_phonons_scattering": 25, "tunnelling_percent_of_conductivity": 32}, "structure": {"cell": {"a": 5.228, "b": 5.379, "c": 9.242, "beta": 123.56}, "sites": [["Mn", "4e", 0.2328, 0.0488, 0.7454], ["V", "2a", 0, 0, 0], ["Sb", "2d", 0.5, 0, 0.5], ["O", "4e", 0.1294, 0.1905, 0.4413], ["O", "4e", 0.2426, 0.6954, 0.4304], ["O", "4e", 0.3784, 0.06, 0.2567]], "relaxed_in": "r²SCAN+U (U = 1.7 eV on Mn and 1 eV on V)", "starting_structure": "a calculated one from the Open Quantum Materials Database"}, "ground_state": {"method": "r²SCAN+U", "program": "dft", "energy_above_hull_meV_per_atom": 35, "magnetic_order": "antiferromagnetic"}, "notes_on_the_results": {"notes": ["The direction of the lowest principal value lies 3° from the normal to a and b.", "The conductivity would be 27% higher without four-phonon scattering, and unchanged in the relaxation-time approximation.", "Our own correction for the longest sound waves, which phono3py's mesh samples poorly, gives 13% of the conductivity.", "Tunnelling isn't calculated again for the mean values without four-phonon scattering, with one isotope of each element and in grains, but is held at 0.84 W/(m K).", "By the fitted force constants, the lowest optical mode at Γ is 70 cm⁻¹, with 54% of its kinetic energy on O (26% on O1 and 26% on O2), 24% on Sb and 18% on Mn; and the lowest mode of the waves that double the cell, at q = (0, 0, 1/2), is 72 cm⁻¹, with 35% of its kinetic energy on Sb, 29% on Mn, 26% on O (11% on O2) and 10% on V.", "At 600 K its phonons are strongly damped. Heat then also shifts their frequencies, which is left out, and can change the value by a third or more.", "A separate calculation of its harmonic spectrum, by frozen waves, found no imaginary mode at its own wavevectors."]}, "run_times": {"this_property": ["Drawing of randomly displaced supercells: 4 s on 4 vCPUs (AMD EPYC).", "r²SCAN+U single point, 40 runs (spin-polarised): from 2.0 min (120 atoms, 2×2×2 k-mesh) to 11 min (200 atoms, 9 k-points) on 16 vCPUs (AMD EPYC), summing to 3.6 h.", "PBEsol+U single point, 2 runs (40 atoms, 24 k-points, spin-polarised): 40 to 74 s each on 4 vCPUs.", "PBEsol+U single point (40 atoms, 96 k-points, spin-polarised): 29 s on 16 vCPUs (AMD EPYC).", "PBEsol+U search for the lowest filling of the orbitals (40 atoms, 9 k-points, spin-polarised, light settings): 10 min on 4 vCPUs (Intel Xeon).", "PBEsol+U relaxation (40 atoms, 24 k-points, spin-polarised, 8 steps): 26 s on 16 vCPUs (AMD EPYC).", "PBEsol+U single point with band energies, 3 runs (40 atoms, 96 k-points, spin-polarised): from 34 s (bands at 9 k-points) to 57 s (bands at 72 k-points) on 16 vCPUs (AMD EPYC), summing to 2.2 min.", "PBEsol+U DFPT permittivity and Born charges with their ground state (40 atoms, 36 k-points, 96-point k-mesh for the field's response in a reduced basis, spin-polarised): 18 min on 16 vCPUs (AMD EPYC).", "phono3py and FourPhonon, phonon Boltzmann transport with three-phonon scattering and randomly sampled four-phonon processes, after a fit of force constants to given forces (20 atoms, 315 three-phonon q-points): 5.1 min on 16 vCPUs (AMD EPYC).", "Together these used 66 vCPU-hours."]}}